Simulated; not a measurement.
{"formula": "Ru2NbAl", "space_group": "Fm-3m", "property": "Seebeck coefficient against doping and temperature", "of": {"carriers": "holes"}, "method": {"name": "Boltzmann equation at a constant relaxation time, on r²SCAN's bands with spin–orbit coupling", "program": "The DFT code and BoltzTraP2 26.3.1", "known_error": "In our tests on six undoped semimetals at 300 K, it had the wrong sign in four, and missed the measured coefficients by 9 to 177 μV/K. In later tests with the DFT code on ScAs and WSi₂, whose bands overlap by over 1 eV, it had the right signs, and missed their small coefficients by up to 7 μV/K. Our only test on a doped crystal whose bands overlap by over 0.1 eV in r²SCAN was Cu₃SbSe₄, which is really a semiconductor, and there it missed measured coefficients by up to 340 μV/K."}, "notes": ["BoltzTraP2 interpolated the bands from 221 k-points that symmetry leaves distinct, and misses further points near the edges by about 1 meV.", "In an intermetallic compound of a transition metal, HSE06 can make the gap far too wide.", "Each mass is that of one parabolic band with as many holes and the same conductivity or Seebeck coefficient. Those are of the holes alone, and count the undoped crystal's own among them.", "While one sign of carrier conducts, the coefficient depends on how the relaxation time changes with energy, and not on its length. The second set of values has scattering in proportion to the density of states, which in doped crystals missed measurements by more, nearly always falling short, and sometimes had the wrong sign. Among undoped semimetals it had the measured sign in CoSi, NbP, NbAs, TaAs and ScAs, but on r²SCAN's bands not in Fe₂VAl.", "Doping only moves the Fermi level in the static crystal's bands, which is crude at 10²¹ per cm³. Phonon drag and polarons are left out, and whether the crystal can be so doped or so heated isn't calculated."], "caution": "Some of these results are doubtful; see the notes after them.", "structure": {"cell": {"a": 6.154}, "sites": [["Ru", "8c", 0.25, 0.25, 0.25], ["Nb", "4a", 0, 0, 0], ["Al", "4b", 0.5, 0.5, 0.5]], "relaxed_in": "r²SCAN", "starting_structure": "a measured one from the Crystallography Open Database"}, "values": {"net_doping_per_cm3": [1e+18, 1e+19, 1e+20, 1e+21], "seebeck_coefficient_microvolt_per_K": {"300 K": [0, 2, 21, 37], "600 K": [8, 11, 40, 73], "900 K": [16, 19, 46, 102]}, "seebeck_coefficient_with_scattering_by_density_of_states_microvolt_per_K": {"300 K": [-6, -4, 13, 4], "600 K": [-13, -11, 4, 11], "900 K": [-18, -17, -7, 14]}, "conductivity_over_relaxation_time_1e18_per_ohm_m_s": {"300 K": [16, 16, 17, 70], "600 K": [20, 20, 21, 68], "900 K": [26, 26, 27, 66]}, "undoped_seebeck_coefficient_microvolt_per_K": {"300 K": 0, "600 K": 7, "900 K": 16}, "undoped_seebeck_coefficient_with_scattering_by_density_of_states_microvolt_per_K": {"300 K": -6, "600 K": -13, "900 K": -18}, "undoped_conductivity_over_relaxation_time_1e18_per_ohm_m_s": {"300 K": 16, "600 K": 20, "900 K": 26}, "undoped_carriers_of_each_sign_per_cm3": {"300 K": 8.2e+19, "600 K": 1.1e+20, "900 K": 1.6e+20}, "fermi_level_below_the_valence_band_top_eV": {"300 K": [0.1, 0.1, 0.14, 0.37], "600 K": [0.09, 0.1, 0.13, 0.36], "900 K": [0.09, 0.09, 0.12, 0.33]}, "conductivity_mass_in_electron_masses": {"300 K": [0.32, 0.32, 0.33, 0.4], "600 K": [0.34, 0.34, 0.35, 0.42], "900 K": [0.37, 0.37, 0.37, 0.44]}, "seebeck_mass_in_electron_masses": {"300 K": [0.7, 0.71, 0.76, 1.2], "600 K": [0.84, 0.85, 0.89, 1.3], "900 K": [1.0, 1.0, 1.0, 1.4]}, "highest_power_factor_over_relaxation_time_1e10_W_per_m_K2_s": {"300 K": 9.6, "600 K": 36, "900 K": 68}, "doping_at_that_power_factor_per_cm3": {"300 K": 6e+20, "600 K": 1e+21, "900 K": 1e+21}, "seebeck_coefficient_at_that_power_factor_microvolt_per_K": {"300 K": 45, "600 K": 73, "900 K": 102}, "overlap_of_these_bands_eV": 0.21}, "ground_state": {"method": "r²SCAN", "program": "dft", "energy_above_hull_meV_per_atom": 0, "magnetic_order": "none"}, "notes_on_the_results": {"notes": ["The undoped crystal's own electrons and holes change the coefficient by 10 μV/K or more up to 10²⁰ per cm³ at 300 K, up to 10²⁰ at 600 K and up to 10²⁰ at 900 K, and the second set's often at heavier doping and lower temperature too. Those values hang on the overlap, and on giving electrons and holes the same relaxation time. HSE06 gives these bands a gap of 0.19 eV.", "The bands have an overlap of 0.21 eV, against an overlap of 0.22 eV without spin–orbit coupling. A narrow gap or an overlap can change much with the method, and these results with it.", "Within 0.3 eV of their top, the valence bands have maxima at Γ (one valley, shared by 3 bands) and at X (3 valleys, 0.17 eV lower). Valleys with a barrier of under 15 meV between them count as one.", "If the real crystal has a gap, even HSE06 may leave it too narrow or closed, since the structure was relaxed without one, which can move the bonds that set it.", "The undoped values hang on the overlap, and the coefficient above all on the assumption that electrons and holes have the same relaxation time. At 600 and 900 K the two sets disagree even in its sign, so the bands alone don't settle it.", "The highest power factor is sought among the dopings of 10¹⁷ to 10²¹ per cm³ that give the coefficient the carriers' own sign, and leave the Fermi level within 0.5 eV of the overlap. At 600 and 900 K it is still rising at one of those limits. At 300 and 600 K its coefficient is under 100 μV/K in size, so the carriers' own conduction of heat would leave a poor thermoelectric."]}, "run_times": {"this_property": ["r²SCAN+SOC single point with band energies, 4 runs (4 atoms, 1,024 k-points): from 11 s to 13 s (both of those: bands at 69 k-points) on 4 vCPUs (AMD EPYC), summing to 48 s.", "BoltzTraP2, band interpolation and Boltzmann transport (4 atoms, 6 bands, 221 irreducible k-points): 20 s on 4 vCPUs (AMD EPYC).", "BoltzTraP2, band interpolation and search for valleys (4 atoms, 6 bands, 221 irreducible k-points): 21 s on 4 vCPUs (AMD EPYC).", "Together these used 5.9 vCPU-minutes."]}}